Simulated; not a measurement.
{"what": "One Ar atom of 25 eV hits bare W(110), along the normal, as an ion from a plasma would", "aimed_at": "point 1 of an evenly scattered sequence", "series": "Other records change one of the energy, the projectile, the angle, the aim and the surface.", "method": "Born–Oppenheimer dynamics on r²SCAN forces from plane-wave PAW DFT in VASP, at a cutoff of 400 eV, with the PAW files W_sv_GW and Ar_GW, the Γ point, Gaussian smearing of 0.2 eV and no dipole correction. Our script moved the atoms by velocity Verlet, with a varying time step. The slab was relaxed in r²SCAN, to forces of 0.03 eV/Å, and starts at rest, with no thermal or zero-point motion. The Ar arrives as a neutral atom with 25 eV far from the surface, and stands for an ion that has been neutralised on its way in. The atoms at the slab's back are on weak springs, with friction and a mass of at least 16 daltons, so that they take up the shock as a deep solid would. Atoms over 5.4 Å to the side of the first contact have a weaker friction, which takes up what would have spread sideways, unless the projectile has touched them or they're off their sites. Spin-polarised states are tried as atoms come loose, but only for H and for those with two or more unpaired electrons when free, and not always for fast ones, which can be taken out from 1 Å beyond a bond's length. If a trial's state is lower, and the atom or group that gains the moment is loose, that gets the difference back as motion, having been pulled back by too high a state. Otherwise the difference is lost. Whatever comes clear of the slab is taken out of the cell, and its energy is corrected for the rest of its way by calculating it and the slab apart. The run ends 60 fs after the last atom had 1 eV or was on its way out, or at a limit of time or steps. It goes on for up to 510 fs after the hardest collision while a halogen, or a projectile heavier than He, is driven in and most of the energy is potential, since it may then rebound. If a bond has changed, an atom other than H is over 2 Å from its place, or the slab has gained or lost an atom, it's then relaxed with its back held, which is a sudden quench.", "surface": "The slab was cut from the bulk crystal, with 5 atomic layers. The lowest 2 are held at the bulk's places. For this impact it was repeated sideways, to 2.17 times the area. The cell is W₁₃₀, over 184 Å², and 8.9 Å thick. Here only 26 atoms count as its back, and the rest are free.", "known_errors": "This is one trajectory, and no yield or mean. The first collision changes smoothly with the aim and the energy, but what leaves and what damage stays can change wholly with a shift of a few tenths of an Å, as a real surface's vibrations would bring. The surface is undamaged, where one under a plasma is soon disordered. The electrons stay in their ground state, so an ion's neutralisation energy and any heating of the electrons are left out. The usual cells' sizes and frictions were tested with the learned potential NEP89 and a ZBL repulsion, on 780 impacts of Ar at 25 to 75 eV on 13 surfaces, against cells of about 800 to 1,500 atoms, which for the amorphous ones were wider but no deeper. The projectile's fate was the same in 97%, and the energy that it kept differed by a mean 0.4% of the impact's. Where either cell lost an atom off its top, both lost as many in about 70%. The counts of broken bonds differed by 28% of their mean. In r²SCAN this method passed our check against measured scattering and trapping of noble gases on Pt and W, which doesn't test damage or sputtering. For Xe of 4 to 14 eV on Pt(111), the 89 of 96 trajectories that left at the measured angles lost a mean 47% of their energy, against 53% measured at 800 K (Rettner, Barker and Bethune, Phys. Rev. Lett. 67, 2183 (1991), read off a later replot). Their mean error was 11% of the loss, and 34% of its larger changes, of which 94% had the right sign. That met the mark that we had set beforehand. Of He atoms of 8, 15 and 25 eV on W(100), in a narrower cell of 64 atoms with the c(2×2) reconstruction, 0 of 32, 4 of 32, 9 of 32 weren't reflected, which a thin slab and a short run overstate, against 1%, 6%, 20% measured (van Gorkum and Kornelsen, Radiat. Eff. 52, 25 (1980)). That met the mark that we had set beforehand.", "depths": "Depths count down from the host's top, which is the highest atom of its own elements in the slab at rest, outside any loose molecule, and are negative above that. Bonds are judged by distance.", "first_atoms_near_the_line_of_flight_in_r²SCAN": [{"atom": "W", "depth_Å": 0.0, "off_the_line_by_Å": 0.87, "bonded_to": "10 W", "its_shortest_bond_Å": 2.67, "Bader_charge_e": -0.06}, {"atom": "W", "depth_Å": 2.15, "off_the_line_by_Å": 0.84, "bonded_to": "14 W", "its_shortest_bond_Å": 2.67, "Bader_charge_e": 0.05}, {"atom": "W", "depth_Å": 4.4, "off_the_line_by_Å": 0.87, "bonded_to": "14 W", "its_shortest_bond_Å": 2.74, "Bader_charge_e": 0.01}, {"atom": "W", "depth_Å": 6.64, "off_the_line_by_Å": 0.84, "bonded_to": "14 W", "its_shortest_bond_Å": 2.67, "Bader_charge_e": 0.05}], "outcome_in_r²SCAN": "The Ar is reflected, and keeps 15.26 eV (61.0% of its energy). Nothing else leaves within 312 fs. No bond is left broken or new.", "the_trajectory_in_r²SCAN": {"fs": 312, "steps": 106, "the_projectile's_greatest_depth_Å": -1.12, "its_closest_approaches_Å": {"W": 1.6}, "what_came_clear": [{"what": "Ar", "through": "the top", "clear_after_fs": 102, "kinetic_energy_far_away_eV": 15.26, "degrees_from_the_normal": 41, "turned_by_degrees": 139, "cost_of_the_rest_of_its_way_when_taken_out_eV": 0.02}], "greatest_kinetic_energy_of_one_of_the_slab's_atoms_eV": {"W": {"in_the_trajectory": 6.98, "from_a_head-on_collision_of_two_free_atoms": 14.66}}, "where_the_energy_is_at_the_end_eV": {"the_motion_of_all_that_left": 15.26, "the_motion_of_all_that_stayed": 3.15, "potential_energy": 3.82, "taken_up_by_friction": 2.75, "lost_by_the_total's_error": 0.02}, "some_steps": {"columns": ["fs", "the projectile's depth, Å", "its kinetic energy, eV", "its nearest atom, Å", "the slab's kinetic energy, eV", "the potential energy, eV"], "rows": [[1.2, -4.17, 25.02, "W 4.26", 0.0, -0.03], [7.1, -3.52, 24.98, "W 3.63", 0.0, 0.0], [13.0, -2.87, 24.76, "W 3.00", 0.0, 0.21], [19.0, -2.22, 23.68, "W 2.39", 0.0, 1.28], [25.3, -1.58, 16.95, "W 1.81", 0.11, 7.86], [30.0, -1.24, 6.94, "W 1.60", 1.6, 16.57], [36.6, -1.12, 9.65, "W 1.88", 6.48, 8.79], [45.7, -1.28, 10.79, "W 2.03", 7.19, 7.05], [62.5, -2.12, 14.39, "W 2.54", 4.74, 5.86], [77.8, -3.1, 15.2, "W 3.47", 4.54, 5.26], [85.4, -3.59, 15.28, "W 3.79", 4.52, 5.19], [100.5, -4.58, 15.28, "W 4.64", 3.27, 6.43], [143.8, null, null, null, 2.65, 6.86], [311.8, null, null, null, 3.15, 3.82]]}}, "the_hardest_collision": {"about": "The step with the greatest force on the projectile, before anything had left. Its potential energy counts from the slab at rest and the projectile far away, and is a single point in each method on r²SCAN's structures. ", "fs": 30.0, "depth_Å": -1.24, "nearest_atom": "W", "distance_Å": 1.6, "r²SCAN_force_eV_per_Å": 55.4, "the_projectile's_kinetic_energy_eV": 6.94, "potential_energy_eV": {"r²SCAN": 16.57, "r²SCAN+rVV10": 16.35, "PBEsol": 15.63, "RPBE": 17.31}, "the_methods'_spread": "1.68 eV, which is 7% of the impact's energy"}, "starting_structure": {"about": "36 atoms at and beneath the first contact, relaxed in r²SCAN. All places are in Cartesian Å, with x and y from the aim, and z from the host's top. The line of flight crosses x = y = 0 at z = 2.00.", "cell": [[8.579, -10.784, 0.0], [13.821, 4.044, 0.0], [0.0, 0.0, 22.9]], "atoms": ["W -0.59 -0.64 0.00", "W -0.11 2.05 0.00", "W 2.27 0.71 0.00", "W 1.80 -1.99 0.00", "W -2.97 0.70 0.00", "W -1.06 -3.34 0.00", "W -3.45 -1.99 0.00", "W -2.49 3.40 0.00", "W 2.75 3.40 0.00", "W 4.66 -0.64 0.00", "W 0.37 4.75 0.00", "W 1.32 -4.69 0.00", "W 4.18 -3.34 0.00", "W 5.13 2.05 0.00", "W -5.35 2.05 0.00", "W -5.83 -0.64 0.00", "W 0.84 0.03 -2.15", "W -1.54 1.38 -2.15", "W -2.02 -1.32 -2.15", "W 0.37 -2.67 -2.15", "W 1.32 2.73 -2.15", "W 3.23 -1.32 -2.15", "W 3.70 1.38 -2.15", "W -1.06 4.07 -2.15", "W -4.40 0.03 -2.15", "W -2.49 -4.01 -2.15", "W -3.92 2.73 -2.15", "W 2.75 -4.01 -2.15", "W -0.11 -5.36 -2.15", "W -0.59 -0.64 -4.40", "W -0.11 2.05 -4.40", "W 2.27 0.70 -4.40", "W 1.80 -1.99 -4.40", "W -2.97 0.70 -4.40", "W -1.06 -3.34 -4.40", "W -3.45 -1.99 -4.40"]}, "run_times": ["r²SCAN relaxation in VASP, 2 runs (130 atoms): 6,508 to 8,967 s each on 32 vCPUs (AMD EPYC).", "single points of a free atom or molecule in VASP, in several spin states (r²SCAN) (1 atoms): 32 s on 16 vCPUs (AMD EPYC).", "a leg of a r²SCAN trajectory in VASP, 2 runs (131 atoms): 5,088 to 12,486 s each on 32 vCPUs (AMD EPYC).", "single points in VASP (r²SCAN, r²SCAN+rVV10, PBEsol, RPBE), 2 runs (130 to 131 atoms): 1,184 to 1,585 s each on 32 vCPUs (AMD EPYC, Intel Xeon).", "single points of a free atom or molecule in VASP, in several spin states (r²SCAN, r²SCAN+rVV10, PBEsol, RPBE) (1 atoms): 54 s on 16 vCPUs (AMD EPYC).", "r²SCAN single point in VASP, with Bader's charges by critic2 (130 atoms): 938 s on 32 vCPUs (AMD EPYC)."]}